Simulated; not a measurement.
{"formula": "Mg3Au4Al2", "space_group": "C2/m", "property": "relaxed structure and formation energy", "method": {"name": "r²SCAN", "program": "our DFT code", "known_error": "On alloys and other crystals with few anions or none in our tests, it missed measured formation enthalpies by 0.05 eV per atom and volumes by 1.5% on average. Its competing phases and elements may have used any of our builds. Put on one zero, their energies agreed within 0.13 meV per atom in nine of ten, but about one magnetic run in fifty ended in another state."}, "notes": ["A learned potential took the relaxation's first steps, and DFT finished it. No distortion of lower symmetry was looked for, except any that an order of spins or orbitals brings, so the crystal may be unstable against one.", "The values with spin–orbit coupling rest on a further run, with no atom moved. All the others leave it out. In our tests on six compounds, our DFT code and VASP differed by 0.01 eV per atom on average in the coupling's effect on the formation energy.", "The hull is built from a list of measured and predicted phases of these elements, in the same method. Most of those were relaxed by a learned potential and then loosely by DFT, which in a few left the potential's cell as it was.", "In our tests the cohesive energies of 22 transition metals missed by 0.4 eV per atom on average, and a compound carries its elements' errors in proportion.", "The states at the Fermi level are averaged over about 0.1 eV.", "A label such as Mg1 counts that element's sites, in the structure's order.", "The formation energy is relative to hcp Mg, fcc Au and fcc Al.", "Our list of phases has no other structure of this formula, so none was compared."], "structure": {"cell": {"a": 10.406, "b": 4.38, "c": 8.394, "beta": 123.01}, "sites": [["Mg", "2a", 0, 0, 0], ["Mg", "4i", 0.3506, 0, 0.3118], ["Au", "4i", 0.0647, 0, 0.3882], ["Au", "4i", 0.2902, 0, 0.9297], ["Al", "4i", 0.3538, 0, 0.6818]], "relaxed_in": "r²SCAN", "before_relaxation": {"source": "a calculated one from the Alexandria database", "space_group": "C2/m", "cell": {"a": 10.385, "b": 4.477, "c": 8.435, "beta": 123.61}, "sites": [["Mg", "2a", 0, 0, 0], ["Mg", "4i", 0.346, 0, 0.3147], ["Au", "4i", 0.0668, 0, 0.3889], ["Au", "4i", 0.2969, 0, 0.9379], ["Al", "4i", 0.3664, 0, 0.6942]]}}, "values": {"formation_energy_eV_per_atom": -0.498, "energy_above_hull_meV_per_atom": 70, "cohesive_energy_eV_per_atom": 3.39, "band_gap_eV": 0.0, "states_at_fermi_level_per_eV_per_atom": 0.27, "unenhanced_sommerfeld_coefficient_mJ_per_K2_per_mol_of_atoms": 0.63, "density_g_per_cm3": 9.47, "volume_Å3_per_atom": 17.83, "magnetic_order": "none", "formation_energy_with_spin_orbit_eV_per_atom": -0.518, "band_gap_with_spin_orbit_eV": 0.0, "states_at_fermi_level_with_spin_orbit_per_eV_per_atom": 0.27, "dimensions_of_bonding": 3, "is_polar": false, "nearest_neighbours_Å": {"Au–Al": 2.5, "Mg–Au": 2.8}, "neighbours": {"Mg1": "8 Au (4 at 2.92, 2 at 2.95 and 2 at 3.38 Å), 2 Mg at 3.12 Å and 4 Al at 3.13 Å", "Mg2": "8 Au at 2.80 to 3.37 Å, 2 Mg at 2.99 and 3.12 Å and 4 Al (1 at 3.05, 2 at 3.07 and 1 at 3.09 Å)", "Au1": "3 Al (2 at 2.53 and 1 at 2.65 Å), 2 Au at 2.84 and 3.17 Å and 6 Mg at 2.94 to 3.37 Å", "Au2": "1 Al at 2.50 Å, 6 Mg (5 at 2.80 to 2.92 and 1 at 3.38 Å) and 3 Au (2 at 2.82 and 1 at 3.17 Å) [1 more Al at 3.35 Å]", "Al": "4 Au (1 at 2.50, 2 at 2.53 and 1 at 2.65 Å) and 6 Mg at 3.05 to 3.13 Å"}, "shortest_distances_of_other_pairs_Å": {"Al–Al": 3.41}, "lowest_mixture_of_other_formulas": [{"formula": "MgAu", "space_group": "Pm-3m", "share_of_atoms": 0.667, "formation_energy_eV_per_atom": -0.61, "structure_is_from": "the Materials Project"}, {"formula": "AuAl2", "space_group": "Fm-3m", "share_of_atoms": 0.333, "formation_energy_eV_per_atom": -0.483, "structure_is_from": "the Materials Project"}], "energy_above_that_mixture_meV_per_atom": 70}, "notes_on_the_results": {"notes": ["No lower state came from starting with parallel spins."]}, "run_times": {"relaxation_and_ground_state": ["The learned potential PET-MAD, first guess at the structure, which DFT may not use (9 atoms): 16 s on 4 vCPUs (AMD EPYC).", "Our DFT code, r²SCAN single point, 4 runs (9 atoms): from 14 s (72 k-points, spin-polarised) to 28 s (200 k-points, spin-polarised, light settings) on 4 vCPUs (Intel Xeon), summing to 80 s.", "Our DFT code, r²SCAN single point (9 atoms, 576 k-points): 10 s on 16 vCPUs (Intel Xeon).", "Our DFT code, r²SCAN relaxation, 2 runs (9 atoms, 7 steps): 9 s (240 k-points) and 16 s (576 k-points) on 16 vCPUs (AMD EPYC).", "Our DFT code, r²SCAN single point with band energies (9 atoms, 300 k-points, bands at 404 k-points): 9 s on 16 vCPUs (AMD EPYC).", "Our DFT code, r²SCAN single point with density of states (9 atoms, 162 k-points, 1,296-point k-mesh for the density of states): 15 s on 16 vCPUs (Intel Xeon).", "Our DFT code, r²SCAN+SOC single point with density of states (9 atoms, 162 k-points, 1,296-point k-mesh for the density of states): 74 s on 16 vCPUs (Intel Xeon).", "Together these used 42 vCPU-minutes."]}}